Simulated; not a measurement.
{"formula": "YNi2Zn5", "space_group": "Immm", "property": "optical response and colour of a metal", "method": {"name": "r²SCAN", "program": "dft", "known_error": "In our tests on 21 metals, its reflectance near 633 nm missed the measured one by 4 percentage points in the median, but by 19 to 28 in copper, TiN and AuAl₂, and in an earlier test by 38 in VN."}, "notes": ["The spectrum is that of independent particles, without local fields or spin–orbit coupling. The free electrons' damping isn't calculated, but taken as 0.1 eV. The transitions between bands are smeared by 0.1 eV, and their lifetimes, which would smooth peaks and dips, are left out.", "A reflectance is a flat surface's at normal incidence, and the colour is that of its mirror reflection in daylight. They and ε are means over polarisations. The film is free-standing and has that mean ε, and the sunlight is AM1.5G. The sphere is far smaller than the wavelength, and a value for a range is a mean over photon energy. The dip is the lowest clear local minimum from 390 to 750 nm, and its place is only rough.", "The lowest plasmon is taken as the first energy at which ε₁ rises through zero with an ε₂ under 2, or under 5 if that zero is sharp. The strongest peak of energy loss can lie far higher. Over 8 eV ε₁ often grazes zero, so the plasmon can be many eV wide, and another zero could have counted. Its energy hasn't been tested against measurement."], "structure": {"cell": {"a": 3.75, "b": 7.119, "c": 9.245}, "sites": [["Y", "2a", 0, 0, 0], ["Ni", "4j", 0.5, 0, 0.2429], ["Zn", "2d", 0.5, 0, 0.5], ["Zn", "8l", 0, 0.186, 0.3461]], "relaxed_in": "r²SCAN", "starting_structure": "a calculated one from the Alexandria database"}, "values": {"unscreened_plasma_energy_of_free_electrons_eV": 5.42, "least_unscreened_plasma_energy_over_polarisations_eV": 4.84, "polarisation_of_plasmon_and_onset": "along a", "lowest_plasmon_eV": 13.25, "interband_onset_eV": null, "reflectance_percent": {"450 nm": 57, "550 nm": 57, "633 nm": 67, "650 nm": 69}, "permittivity_at_633_nm": {"ε1": -10, "ε2": 13}, "dip_in_reflectance": {"wavelength_nm": 510, "reflectance_percent": 54}, "interband_ε2": {"0.5 eV": 91, "0.75 eV": 69, "1 eV": 50, "1.25 eV": 33, "1.5 eV": 20, "2 eV": 12, "3 eV": 12, "5 eV": 6.1}, "plasmonic_quality_−ε1/ε2_at_633_nm": 0.82, "colour_CIELAB": {"L*": 81, "a*": 6, "b*": 2, "C*": 6}, "sunlight_absorbed_by_an_opaque_piece_percent": 29, "daylight_through_a_10_nm_film_percent": 31, "width_of_hyperbolic_range_eV": 0.0, "absorption_of_a_small_sphere_in_water_um2_per_um3": {"400 to 700 nm": 19, "700 to 1350 nm": 3.1}, "mean_interband_ε2_from_800_to_2500_nm": 51}, "ground_state": {"method": "r²SCAN", "program": "dft", "energy_above_hull_meV_per_atom": 85, "magnetic_order": "none"}, "notes_on_the_results": {"notes": ["The free electrons' plasma energy is 5.42 eV (6.0 along a, 4.8 along b and 5.4 along c). The plasmon is given for light polarised along a, where the crystal conducts best. With the transitions between bands, the lowest plasmon lies at 13.25 eV, where that polarisation's ε₁ rises through zero and ε₂, with the free electrons' part, is 0.82.", "For light polarised along a, the ε₂ of the transitions between bands is already over 1 at 0.3 eV, the lowest energy that is looked at, so no onset is given. A clear window, in which it stays under 1 just above the plasmon, is looked for only where the plasmon lies under 5 eV.", "At 633 nm, depending on the polarisation, it reflects 68% along a, 65% along b and 67% along c, a contrast of 3 points.", "The absorption of a small sphere of it in water has no strong, clear peak between 0.5 and 5 eV, but rises to 87 μm² per μm³ by 5 eV. The sphere's plasmon needs ε₁ near −3.5 and a small ε₂."]}, "run_times": {"this_property": ["r²SCAN single point with independent-particle optics (8 atoms, 540 k-points, 270-point k-mesh for the optics, 109 bands, k·p interpolation between the k-points): 80 s on 4 vCPUs (AMD EPYC)."]}}